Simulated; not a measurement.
{"formula": "Sr2NiIrIn4", "space_group": "Amm2", "property": "Bader charges", "method": {"name": "r²SCAN, with Bader's analysis of the density", "program": "our DFT code", "known_error": "In our tests on over 100 crystals, our DFT code's and VASP's mean charges of an element differed by 0.01 e in the median, and by about 0.3 e at most, in perchlorates, where our DFT code's match a calculation with all the electrons."}, "notes": ["Sites are numbered by element in the order of the structure's list, and are given only where an element's atoms differ by 0.05 e or more.", "A Bader charge is not an oxidation state: in a salt it's usually smaller, and in an alloy it also counts how the atoms share the space.", "Our own script averages the atoms' charges, and gives any maximum of the density on a bond between two like atoms of a non-metal or metalloid to those atoms.", "Electrons between the atoms, as in an electride, count as an atom's unless the density has a maximum there.", "The values leave out spin–orbit coupling."], "structure": {"cell": {"a": 7.841, "b": 4.391, "c": 11.092}, "sites": [["Sr", "2a", 0, 0, 0], ["Sr", "2b", 0.5, 0, 0.1119], ["Ni", "2a", 0, 0, 0.2741], ["Ir", "2b", 0.5, 0, 0.8347], ["In", "4c", 0.1902, 0, 0.7134], ["In", "4c", 0.2993, 0, 0.3935]], "relaxed_in": "r²SCAN", "starting_structure": "a calculated one from the Open Quantum Materials Database"}, "values": {"mean_charges_e": {"Sr": 1.34, "Ni": -0.78, "Ir": -1.51, "In": -0.1}, "charges_of_unlike_sites_e": {"In1": -0.17, "In2": -0.03}, "mean_basin_volumes_Å3": {"Sr": 19.7, "Ni": 19.4, "Ir": 27.7, "In": 26.1}}, "ground_state": {"method": "r²SCAN", "program": "our DFT code", "energy_above_hull_meV_per_atom": 31, "magnetic_order": "none"}, "run_times": {"this_property": ["Our DFT code, r²SCAN single point with Bader charges (8 atoms, 540 k-points): 51 s on 4 vCPUs (AMD EPYC)."]}}